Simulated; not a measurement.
{"formula": "AlAs", "space_group": "F-43m", "property": "relaxed structure and ground state", "method": {"name": "optB86b-vdW", "program": "VASP 6.6.1", "in_general": "The crystal is relaxed with density functional theory in VASP, a plane-wave PAW code, using optB86b-vdW, a nonlocal van der Waals functional, with spin. DFT starts from a learned potential's guess (PET-MAD or PET-OMat) where that lies near the starting structure, and from the starting structure too where the guess goes far. A few collinear magnetic orders are tried wherever a moment survives, and the relaxation keeps the starting symmetry unless such an order lowers it. All this is at 0 K, for perfectly ordered crystals, without zero-point energy, spin–orbit coupling or a Hubbard U. VASP gives the energies, forces and stresses, and our own optimiser moves the atoms and the cell, with the stress corrected for the finite cutoff."}, "values": {"volume_Å3_per_atom": 23.11, "density_g_per_cm3": 3.66, "formation_energy_eV_per_atom": -0.517, "band_gap_eV": 1.51, "least_direct_gap_eV": 1.93, "magnetic_order": "none"}, "structure": {"cell": {"a": 5.697}, "sites": [["Al", "4a", 0, 0, 0], ["As", "4c", 0.25, 0.25, 0.25]], "relaxed_in": "optB86b-vdW", "starting_structure": "a measured one from the Crystallography Open Database", "before_relaxation": {"space_group": "F-43m", "cell": {"a": 5.661}, "sites": [["Al", "4a", 0, 0, 0], ["As", "4c", 0.25, 0.25, 0.25]]}}, "measured": ["Measured at an unlisted temperature: a = 5.661 Å (Leszczynski et al., Crystal Research and Technology 27, 97, 1992; COD 1540257). The relaxed volume is 1.9% larger."], "notes_on_the_results": {"notes": ["Relaxed AlAs: space group F-43m, 2 atoms in the primitive cell, 23.11 Å³ per atom, 3.66 g/cm³", "Neighbours: Al has 4 As at 2.47 Å [AlAs₄ tetrahedron]. As has 4 Al at 2.47 Å.", "Formation energy: −0.517 eV per atom, from fcc Al (space group Fm-3m) and grey As (space group R-3m).", "Magnetism: no moments survive from a start with parallel spins.", "Band gap (optB86b-vdW): 1.51 eV, indirect, from Γ to X. The least direct gap is 1.93 eV, at Γ."]}, "run_times": {"this_calculation": ["VASP, optB86b-vdW single point, 2 runs (2 atoms): 10 s (5×5×5 k-mesh, spin-polarised, light settings) and 11 s (432 k-points) on 16 vCPUs.", "The learned potential PET-OMat, finite-difference Hessian to precondition DFT's relaxation (2 atoms): 9 s on 4 vCPUs (AMD EPYC).", "VASP, optB86b-vdW relaxation (2 atoms, 5×5×5 k-mesh, 3 steps): 26 s on 16 vCPUs (Intel Xeon).", "VASP, optB86b-vdW single point with band energies (2 atoms, 6×6×6 k-mesh, bands at 85 k-points): 17 s on 16 vCPUs (AMD EPYC).", "Together these used 18 vCPU-minutes."]}}